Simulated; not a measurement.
{"property": "core-level binding energies and their shifts (XPS)", "surface": "Ir(111), with a quarter layer of O in fcc hollows (2×2)", "species": "Pt(MeCp)Me3 (trimethyl(methylcyclopentadienyl)platinum), adsorbed whole. 1 of its C is bonded to 1 Ir of the surface.", "structure_from": "r²SCAN+rVV10 in our DFT code relaxed it, after a search with a learned potential. It's the lowest structure found in which the adsorbate stays whole, and its reactions, which may lead lower, weren't searched for. In that functional it lies at -1.45 eV from the clean slab and the free adsorbate.", "series": ["Core levels after adsorption of Pt(MeCp)Me3 on metals with adsorbed O, changing the metal, with its usual cover of O"], "slab": "The slab was cut from the bulk crystal, with 4 atomic layers. The lowest 2 are held at the bulk's places. Here its cell has 64 Ir, 4 O, Pt, 9 C and 16 H in all, on 1.02 nm², which makes 0.98 of the added species per nm².", "definition": "A binding energy is the energy that takes one electron out of that atom's core shell, with the other electrons relaxed and the nuclei held, as in the main line of an X-ray photoelectron spectrum (XPS). It counts from the Fermi level. For a shift from a gas, the clean face's work function is added. A shift is this line less the other, so that a positive one is a higher binding energy. Its initial-state part is the change in the depth of the shell's Kohn–Sham level without a hole, and its final-state part is the rest, which is negative where the hole is better screened. Satellites, multiplets and vibrations are left out.", "method": "Plane-wave PAW DFT in VASP 6.6.1, in r²SCAN, RPBE and PBEsol, all on that one structure, with a cutoff of 450 eV, real-space projectors, Gaussian smearing of 0.15 eV, a shifted 3×3 mesh, and the Coulomb kernel cut off across the vacuum. The PAW files are Ir, O, Pt, C and H. Each energy is the difference of two self-consistent total energies, with and without the hole (ΔSCF). The hole is spherical and has no spin, and the rest of the core is frozen. The runs have no spin. The electron goes to the Fermi level. Our own classical correction, for a charge and its mirror image with the calculated dipole, takes out the repulsion of the hole's periodic images. Charges are Bader's, from critic2, and count the hole's own. They're only a rough guide to a shift, since a hole makes its atom's basin swell, and the border between two atoms of one element moves easily. So a species' gain of Bader electrons overstates what the hole draws from the slab, most of all where its atom is bonded to the surface. A bond here is a distance within about 0.4 Å of the sum of two covalent radii.", "scale": "The calculation gives only differences, so each functional is made to match one measured line of each element, which no shift depends on: Pt 4f7/2 at 71.07 eV from the Fermi level in platinum (as given by NIST Technical Note 1289); C 1s at 290.84 eV in CH4 gas (as given by Wang and Chong, 2025); Ir 4f7/2 at 60.8 eV from the Fermi level in iridium (as given by the X-Ray Data Booklet).", "known_errors": "Our lab check was on faces of metals, clean and with atoms or small molecules. r²SCAN missed 19 measured shifts of the substrate's own top atoms by 0.07 eV on average, or 20% of their mean size (RPBE by 0.06 eV and PBEsol by 0.06 eV), and by 0.1 at most, and had the right sign in 15 of the 15 of 0.2 eV or more. It missed 34 binding energies by 0.20 eV on average, or 0.05% (RPBE by 0.26 eV and PBEsol by 0.27 eV), and by 0.7 at most. In a change of those from one species or surface to another it missed by 0.29 eV, or 23% of the changes' mean size. That met our own marks. It had no case like this one, with such a species on this sort of substrate, so these values' errors may be larger. A transition metal's own line in a compound is less sure: r²SCAN missed 6 measured shifts of Ti, Cr, Fe and Co between gases by 0.45 eV on average, or 18% (HSE06 by 0.30 eV). The scale of Pt is set in a metallic crystal, and carries over to other materials less well. On such scales r²SCAN's binding energies of gases were off from measurements by -0.1 to +0.1 eV for Sn, -1.2 to -0.3 eV for Ti, -1.1 to -0.3 eV for Cr, +0.3 to +0.4 eV for Fe and +0.2 to +0.9 eV for Co (at most 0.3%), and no other element was tested. A distance between such a line and another element's has that error too, and shifts between like compounds should be surer. On the molecules by which we chose the PAW files, r²SCAN's shifts differed on average from those of all-electron PySCF, whose whole core relaxes, by 0.03 eV for Pt (2%; 3 molecules; 0.05 eV in the final-state part alone) and 0.05 eV for C (1%; 10 molecules; 0.03 eV in the final-state part alone). No all-electron calculation has tested the frozen core of Ir. In tests on Al, Cu or Ru, a line moved by 0.02 eV on average and 0.07 at most with the holes twice as far apart, at the same coverage (6 holes, in PBEsol); by 0.01 eV on average and 0.02 at most with a finer k-mesh (6 holes, in PBEsol); by 0.04 eV on average and 0.14 at most with a cutoff of 600 eV and exact projectors (6 holes, in r²SCAN). At the top of a tall species the holes' distance moved one by 0.11 eV. No thicker slab of a metal was tested. No shift of a surface species from a free molecule was checked against measurements, and such a one also has the error of the face's vacuum level. The lines are for this coverage, and include the field of the species in the other cells. In three PBEsol tests outside metals, a quarter of the coverage moved a line by 0.14 to 0.37 eV, or 14 to 27% of the species' change to the vacuum level. A line also depends on its structure: bonds 0.02 Å shorter moved one molecule's Hf 4f by 0.22 eV.", "substrate": {"about": "Its own lines are of a hole in a supercell of 64 atoms of the bulk crystal, at the slab's calculated lattice. The scales' crystals have lattices of their own, so even a pure metal's line can differ a little from the one that sets its scale.", "binding_energy_eV": {"Ir 4f7/2": {"r²SCAN": 60.81, "RPBE": 60.81, "PBEsol": 60.81}}, "clean_face's_work_function_eV": {"r²SCAN": 5.71, "RPBE": 5.47, "PBEsol": 5.73}, "work_function_with_the_species_in_r²SCAN_eV": 4.16}, "lines": [{"line": "Pt 4f7/2", "atom": "Pt1", "which_is": "Pt in Pt(MeCp)Me3, bonded to 8 C", "atoms_like_it_with_itself": 1, "bond_lengths_ang": {"C": "2.05 to 2.42"}, "height_over_the_clean_face's_outermost_heavy_atom_ang": 3.5, "binding_energy_eV": {"r²SCAN": 73.42, "RPBE": 73.21, "PBEsol": 73.07}, "shifts": [{"from": "free Pt(MeCp)Me3's Pt bonded to 8 C", "eV": {"r²SCAN": 0.13, "RPBE": -0.04, "PBEsol": 0.1}, "initial-state_part_in_r²SCAN_eV": 2.1, "final-state_part_in_r²SCAN_eV": -1.97}], "in_r²SCAN": {"bader_charge_without_and_with_the_hole_e": [0.49, 0.45], "species'_gain_of_bader_electrons_with_the_hole": 0.77, "correction_for_the_hole's_images_already_included_eV": -0.03}}, {"line": "C 1s", "atom": "C2", "which_is": "C in Pt(MeCp)Me3, bonded to H, 2 C and Pt, and to Ir of the surface", "atoms_like_it_with_itself": 1, "bond_lengths_ang": {"H": [1.1], "C": [1.47, 1.47], "Pt": [2.42], "surface Ir": [2.26]}, "height_over_the_clean_face's_outermost_heavy_atom_ang": 1.1, "binding_energy_eV": {"r²SCAN": 284.38, "RPBE": 284.45, "PBEsol": 284.5}, "shifts": [{"from": "free Pt(MeCp)Me3's C bonded to H, 2 C and Pt (the one at 290.27 eV in r²SCAN, 1.41, 1.43 and 2.33 Å from its heavy neighbours)", "eV": {"r²SCAN": -0.17, "RPBE": -0.28, "PBEsol": -0.14}, "initial-state_part_in_r²SCAN_eV": 1.82, "final-state_part_in_r²SCAN_eV": -1.99}], "in_r²SCAN": {"bader_charge_without_and_with_the_hole_e": [-0.19, -1.16], "species'_gain_of_bader_electrons_with_the_hole": 0.66, "correction_for_the_hole's_images_already_included_eV": -0.03}}, {"line": "C 1s", "atom": "C3", "which_is": "C in Pt(MeCp)Me3, bonded to H, 2 C and Pt", "atoms_like_it_with_itself": 3, "bond_lengths_ang": {"H": [1.08], "C": [1.39, 1.45], "Pt": [2.36]}, "height_over_the_clean_face's_outermost_heavy_atom_ang": 2.4, "binding_energy_eV": {"r²SCAN": 284.46, "RPBE": 284.49, "PBEsol": 284.54}, "shifts": [{"from": "free Pt(MeCp)Me3's C bonded to H, 2 C and Pt (the mean of 3 such atoms, at 290.06 eV in r²SCAN, which lie from 289.97 to 290.20)", "eV": {"r²SCAN": 0.12, "RPBE": -0.03, "PBEsol": 0.09}, "initial-state_part_in_r²SCAN_eV": 1.89, "final-state_part_in_r²SCAN_eV": -1.77}], "in_r²SCAN": {"bader_charge_without_and_with_the_hole_e": [0.0, -1.22], "species'_gain_of_bader_electrons_with_the_hole": 0.61, "range_of_the_like_atoms'_initial-state_shifts_from_this_one_eV": [-0.02, 0.17], "correction_for_the_hole's_images_already_included_eV": -0.05}}, {"line": "C 1s", "atom": "C4", "which_is": "C in Pt(MeCp)Me3, bonded to 3 C and Pt", "atoms_like_it_with_itself": 1, "bond_lengths_ang": {"C": [1.4, 1.45, 1.48], "Pt": [2.37]}, "height_over_the_clean_face's_outermost_heavy_atom_ang": 2.4, "binding_energy_eV": {"r²SCAN": 284.73, "RPBE": 284.74, "PBEsol": 284.83}, "shifts": [{"from": "free Pt(MeCp)Me3's C bonded to 3 C and Pt", "eV": {"r²SCAN": -0.09, "RPBE": -0.24, "PBEsol": -0.11}, "initial-state_part_in_r²SCAN_eV": 1.7, "final-state_part_in_r²SCAN_eV": -1.79}], "in_r²SCAN": {"bader_charge_without_and_with_the_hole_e": [-0.1, -1.2], "species'_gain_of_bader_electrons_with_the_hole": 0.62, "correction_for_the_hole's_images_already_included_eV": -0.05}}, {"line": "C 1s", "atom": "C5", "which_is": "C in Pt(MeCp)Me3, bonded to 3 H and Pt", "atoms_like_it_with_itself": 2, "bond_lengths_ang": {"H": [1.09, 1.09, 1.09], "Pt": [2.05]}, "height_over_the_clean_face's_outermost_heavy_atom_ang": 4.3, "doubt": "The hole draws much of an electron from the slab, although it lies over 4 Å above the surface. That state may be weak in a spectrum, whose main line would then lie higher.", "binding_energy_eV": {"r²SCAN": 283.97, "RPBE": 284.06, "PBEsol": 284.02}, "shifts": [{"from": "free Pt(MeCp)Me3's C bonded to 3 H and Pt", "eV": {"r²SCAN": 0.42, "RPBE": 0.29, "PBEsol": 0.39}, "initial-state_part_in_r²SCAN_eV": 1.85, "final-state_part_in_r²SCAN_eV": -1.43}], "in_r²SCAN": {"bader_charge_without_and_with_the_hole_e": [-0.06, -1.03], "species'_gain_of_bader_electrons_with_the_hole": 0.62, "correction_for_the_hole's_images_already_included_eV": -0.14}}, {"line": "C 1s", "atom": "C6", "which_is": "C in Pt(MeCp)Me3, bonded to 3 H and Pt", "atoms_like_it_with_itself": 1, "bond_lengths_ang": {"H": [1.09, 1.09, 1.09], "Pt": [2.05]}, "height_over_the_clean_face's_outermost_heavy_atom_ang": 5.4, "doubt": "The hole draws much of an electron from the slab, although it lies over 4 Å above the surface. That state may be weak in a spectrum, whose main line would then lie higher.", "binding_energy_eV": {"r²SCAN": 284.13, "RPBE": 284.16, "PBEsol": 284.16}, "shifts": [{"from": "free Pt(MeCp)Me3's C bonded to 3 H and Pt", "eV": {"r²SCAN": 0.53, "RPBE": 0.33, "PBEsol": 0.47}, "initial-state_part_in_r²SCAN_eV": 2.34, "final-state_part_in_r²SCAN_eV": -1.81}], "in_r²SCAN": {"bader_charge_without_and_with_the_hole_e": [-0.05, -1.04], "species'_gain_of_bader_electrons_with_the_hole": 0.78, "correction_for_the_hole's_images_already_included_eV": -0.14}}, {"line": "C 1s", "atom": "C7", "which_is": "C in Pt(MeCp)Me3, bonded to 3 H and C", "atoms_like_it_with_itself": 1, "bond_lengths_ang": {"H": [1.09, 1.09, 1.1], "C": [1.48]}, "height_over_the_clean_face's_outermost_heavy_atom_ang": 2.9, "binding_energy_eV": {"r²SCAN": 285.11, "RPBE": 285.16, "PBEsol": 285.05}, "shifts": [{"from": "free Pt(MeCp)Me3's C bonded to 3 H and C", "eV": {"r²SCAN": 0.01, "RPBE": -0.1, "PBEsol": -0.02}, "initial-state_part_in_r²SCAN_eV": 1.41, "final-state_part_in_r²SCAN_eV": -1.4}], "in_r²SCAN": {"bader_charge_without_and_with_the_hole_e": [0.08, -1.13], "species'_gain_of_bader_electrons_with_the_hole": 0.47, "correction_for_the_hole's_images_already_included_eV": -0.1}}, {"line": "Ir 4f7/2", "atom": "Ir8", "which_is": "surface Ir bonded to 9 Ir, and to C of the species", "atoms_like_it_with_itself": 1, "bond_lengths_ang": {"Ir": "2.72 to 2.77", "species C": [2.26]}, "height_over_the_clean_face's_outermost_heavy_atom_ang": -1.1, "binding_energy_eV": {"r²SCAN": 60.32, "RPBE": 60.34, "PBEsol": 60.35}, "shifts": [{"from": "the substrate's own line", "eV": {"r²SCAN": -0.48, "RPBE": -0.47, "PBEsol": -0.46}, "initial-state_part_in_r²SCAN_eV": -0.6, "final-state_part_in_r²SCAN_eV": 0.12}], "in_r²SCAN": {"bader_charge_without_and_with_the_hole_e": [0.04, -0.13], "correction_for_the_hole's_images_already_included_eV": 0.0}}], "agreement_of_the_functionals": {"shifts_whose_sign_they_agree_on": 4, "shifts_whose_sign_they_disagree_on": 0, "other_shifts_within_0.1_eV_of_zero_in_one_or_more": 4, "their_mean_span": "0.13 eV, or 55% of the shifts' mean size"}, "clean_face's_top_atoms'_binding_energies_in_r²SCAN_eV": ["Ir bonded to O and 9 Ir, 1.2 Å deep: 60.71", "Ir bonded to 9 Ir, 1.3 Å deep: 60.08", "Ir bonded to 12 Ir, 3.4 Å deep: 60.88"], "structure": {"about": "In Å, with z along the outward normal. The atoms with lines are numbered, and the rest of the species and the slab's nearest atoms follow.", "cell_ang": [[10.844, 0.0, 0.0], [-5.422, 9.391, 0.0], [0.0, 0.0, 24.0]], "atoms": ["Pt1 0.00 0.00 0.00", "C2 -0.06 -0.08 -2.42", "C3 -0.81 -1.89 -1.14", "C4 0.64 -1.95 -1.18", "C5 -1.40 1.28 0.79", "C6 0.12 -0.78 1.89", "C7 1.47 -3.07 -0.68", "Ir8 -0.10 -0.19 -4.68", "C 1.09 -0.82 -1.87", "C -1.23 -0.76 -1.83", "H 2.12 -0.55 -2.03", "H 1.11 -3.45 0.28", "H 2.52 -2.78 -0.57", "H 1.43 -3.90 -1.40", "H -1.45 -2.64 -0.70", "H -2.25 -0.42 -1.94", "H -0.04 1.01 -2.44", "H -0.81 -1.32 2.09", "H 0.26 0.01 2.62", "H 0.97 -1.46 1.90", "H -2.32 0.74 0.98", "H -1.58 2.05 0.03", "H -1.05 1.76 1.71", "C 1.47 1.29 0.62", "H 1.70 1.93 -0.24", "H 1.15 1.91 1.46", "H 2.36 0.73 0.90", "O -2.81 1.39 -3.51", "O 2.61 1.39 -3.51", "O -0.11 -3.33 -3.53", "Ir -1.52 -2.51 -4.74", "Ir 1.32 -2.51 -4.74", "Ir 2.62 -0.24 -4.75", "Ir -2.83 -0.25 -4.74", "Ir -1.41 2.21 -4.74", "Ir 1.20 2.21 -4.74", "Ir -0.10 -1.74 -6.95", "Ir 1.25 0.59 -6.96", "Ir -1.45 0.59 -6.96"]}, "run_times": ["the ground state of a slab in VASP, in PBEsol and then RPBE and then r²SCAN (94 atoms): 5,974 s on 16 vCPUs (AMD EPYC).", "a core hole of a slab in VASP, in PBEsol and then RPBE and then r²SCAN, 8 runs (94 atoms): 1,988 to 3,447 s each on 16 vCPUs (AMD EPYC, Intel Xeon)."]}